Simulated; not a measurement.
{"material": "amorphous SiO₂/largely crystalline HfO₂ with an oxide layer of 50% In and 50% Nd", "family": "dipole layers between amorphous silica and largely crystalline hafnia", "design": {"dopant": "Nd", "codopant": "In", "share": 50}, "added_cations_1e14_per_cm2": {"In": 3.63, "Nd": 3.63}, "method": "Learned potentials made this structure. NEP89 quenched the two films, and PET-MAD relaxed them, and then, with every mass set to 25 u, melted the middle of the stack at 5000 K, held it at 3200 K for 4.5 ps, cooled it to 1400 K in 9 ps and then to 100 K, and relaxed it. r²SCAN in our DFT code at 500 eV (PAW, Γ point, dipole correction) then relaxed it for up to 12 steps, towards 0.12 eV/Å. Atoms tagged 0 stayed where the potentials put them, and those tagged 2 moved as one body. The undoped stacks' and crystalline oxides' values were calculated beforehand in our DFT code, with the same PAW files. A threshold shift is the vacuum step of a blank, which is the same stack with a layer of HfO₂, less this stack's. The learned potential is poor for open 4f shells, so it melted La in place of Nd, and only the DFT relaxation tells the two apart. There Nd is trivalent, with its 4f electrons held in the core, so their levels are left out of the gap.", "check_against_measurements": "This method missed its check: for six elements, differences between mean shifts were 0.32 V off, where 0.25 was allowed and predicting no change gives 0.44. That supports a large change's direction, and not its size. The other quantities are unchecked. No measured shift was compared for In. No measured shift was compared for Nd.", "limits": "There is no silicon channel, gate metal or fixed charge, and the layer was put at the interface by hand. The potentials have no explicit long-range electrostatics. PET-MAD's energies favour large dipoles more than r²SCAN's do, so it probably exaggerates differences between layers. The slab's free faces can set its gap. The melt's height is fixed by an assumed volume for each oxide, which the added thickness mostly repeats.", "note": "This is one small glass. Its step scatters from glass to glass by 0.6 to 1.2 V, depending on the layer, so only the mean of many is a prediction. A state's shares are as our DFT code divides it among the atoms, and another division would give other shares.", "caution": "Some of these results are doubtful; see the notes after them.", "zero_of_the_shifts": "The blank only adds HfO₂ to HfO₂, which should shift nothing, yet its vacuum step lies 0.26 ± 0.05 V from that of the stack with no layer, for an unknown cause. So the zero of these shifts is unsure by about that much, and those from the blank were mostly more negative than the measured ones.", "threshold_shift_of_all_cells_V": {"mean": -0.443, "standard_error": 0.072, "cells": 127, "mean_from_the_stack_with_no_layer": -0.181}, "r2SCAN": {"vacuum_step_hafnia_less_silica_eV": -1.563, "slab_gap_eV": 3.773, "highest_filled_state_shares": {"Si": 0.02, "O": 0.96, "Hf": 0.01, "In": 0.01, "Nd": 0.01}, "lowest_empty_state_shares": {"Si": 0.03, "O": 0.57, "Hf": 0.05, "In": 0.31, "Nd": 0.04}, "threshold_shift_V": 0.145, "largest_force_left_eV_per_angstrom": 0.119, "dopants": {"In": {"effective_coordination_number": 4.33, "oxygen_bond_angstrom": 2.097, "share_of_its_oxygens_on_Si": 0.56, "share_of_its_oxygens_on_Hf": 0.5}, "Nd": {"effective_coordination_number": 5.82, "oxygen_bond_angstrom": 2.375, "share_of_its_oxygens_on_Si": 0.5, "share_of_its_oxygens_on_Hf": 0.59}}, "Si_O_Si_bridges": 40, "oxygens_on_one_Si": 16, "O_O_bonds": 0}, "structure_from_the_learned_potentials": {"cell_angstrom": [10.5, 10.5, 29.0], "elements": "Si O O Si Si Si Si O O Si Si O Si O O O O O O Si O O Si O O O O Si O Si O Si O O O O O O Si O O O Si O Si O Si Si O Si O Si Si O O Si O O O O O O O Si O Si O O O O O O O O O Hf Hf Hf O O O Hf O Hf O Hf O Hf Hf Hf O O O Hf O O Hf Hf O O Hf Hf O O O Hf O O Hf O O Hf O O O O O Hf Hf O O Hf O O Hf O O Hf Hf O O O O O O O O O O O Hf O O O In Nd Nd O O O In Nd O O O In O In O O O Nd O O", "tags": "00011000001101010111011001100101111101110100111110001101111001001010101012121222221222212211211211212121112211121121212211221222211121121121112211111111111111111111", "positions_angstrom": [[0.76, 0.581, 5.814], [4.452, 4.374, 7.98], [8.65, 3.185, 6.703], [2.055, 6.59, 16.24], [10.251, 4.724, 10.343], [4.683, 7.5, 6.513], [5.706, 1.906, 5.906], [0.191, 9.733, 6.521], [2.17, 0.05, 5.161], [8.631, 1.666, 6.114], [6.286, 6.624, 10.513], [4.675, 7.001, 10.274], [9.533, 9.768, 7.663], [10.018, 4.018, 14.166], [4.379, 6.017, 5.9], [0.955, 3.782, 10.891], [1.183, 1.844, 6.739], [1.622, 0.188, 10.493], [9.146, 4.603, 11.529], [8.597, 0.865, 12.675], [5.341, 3.475, 5.642], [5.715, 10.126, 9.182], [6.072, 4.782, 12.973], [3.704, 10.429, 7.416], [3.813, 7.754, 7.869], [3.917, 10.084, 11.682], [0.183, 6.292, 10.313], [9.352, 4.511, 7.307], [2.787, 3.875, 6.003], [2.378, 3.551, 11.696], [4.206, 8.718, 5.523], [8.933, 3.969, 12.982], [10.091, 9.978, 9.135], [5.413, 3.323, 13.318], [8.398, 2.446, 12.851], [5.58, 0.807, 14.531], [7.197, 1.58, 5.364], [6.921, 7.856, 11.286], [3.23, 4.327, 9.064], [6.244, 5.22, 11.398], [8.646, 0.603, 7.356], [3.534, 4.042, 10.626], [1.56, 3.396, 6.95], [2.054, 3.38, 8.496], [3.377, 7.181, 9.307], [2.368, 4.291, 13.11], [0.989, 7.438, 11.099], [3.068, 0.746, 10.951], [2.269, 7.969, 10.216], [7.62, 7.162, 7.662], [9.89, 1.242, 5.121], [4.726, 0.668, 8.446], [5.205, 2.373, 14.682], [2.682, 1.972, 11.95], [8.622, 8.436, 7.659], [0.121, 10.199, 10.607], [7.053, 6.546, 9.075], [3.831, 1.357, 9.636], [5.11, 6.928, 18.271], [9.582, 4.357, 8.903], [0.354, 4.46, 6.671], [0.008, 8.745, 11.353], [4.675, 0.869, 5.187], [4.265, 4.461, 6.356], [8.929, 0.148, 14.108], [3.661, 10.243, 5.791], [2.6, 5.81, 9.004], [8.454, 5.859, 7.078], [1.379, 7.132, 12.626], [5.608, 1.663, 7.523], [7.618, 4.733, 13.649], [6.298, 7.531, 6.775], [2.304, 6.702, 17.902], [6.557, 1.66, 23.877], [3.369, 6.825, 15.412], [5.119, 1.658, 22.351], [6.084, 1.703, 18.632], [10.374, 5.154, 22.347], [6.231, 10.407, 22.064], [9.002, 5.153, 23.815], [3.705, 6.914, 21.872], [10.369, 1.658, 22.348], [10.02, 6.636, 18.22], [5.116, 8.66, 22.357], [3.703, 10.412, 21.869], [7.704, 10.407, 23.449], [8.963, 3.398, 21.864], [3.596, 6.95, 19.711], [7.707, 6.906, 23.449], [7.707, 3.403, 23.447], [2.173, 0.179, 17.734], [7.043, 5.58, 16.685], [3.746, 8.664, 23.829], [0.902, 5.09, 18.508], [7.355, 3.302, 18.204], [8.957, 6.908, 21.865], [3.42, 10.424, 19.712], [5.993, 8.897, 18.223], [1.305, 8.659, 23.876], [10.126, 5.046, 20.23], [2.454, 6.908, 23.454], [8.746, 3.386, 19.766], [6.24, 3.407, 22.056], [10.085, 1.744, 20.132], [6.244, 2.876, 15.82], [3.412, 3.424, 19.778], [0.99, 3.406, 22.056], [6.562, 5.154, 23.877], [0.865, 1.753, 18.301], [4.761, 0.053, 18.189], [4.848, 5.169, 20.199], [2.456, 3.406, 23.45], [4.821, 1.666, 20.228], [2.409, 8.661, 19.72], [0.983, 6.908, 22.063], [7.638, 8.411, 19.301], [0.981, 10.409, 22.063], [8.864, 6.896, 19.8], [2.452, 10.409, 23.453], [8.998, 8.658, 23.82], [8.195, 8.063, 14.541], [6.88, 9.782, 14.451], [3.747, 1.659, 23.825], [3.712, 3.405, 21.868], [6.054, 5.063, 18.418], [6.232, 6.909, 22.066], [1.31, 5.156, 23.876], [10.368, 8.659, 22.349], [5.123, 5.156, 22.352], [9.995, 8.703, 20.205], [9.979, 3.488, 18.094], [2.074, 9.65, 14.365], [8.953, 10.409, 21.862], [7.586, 5.3, 19.708], [2.275, 1.596, 19.891], [6.558, 8.657, 23.879], [2.335, 5.261, 19.968], [6.21, 8.746, 16.223], [1.305, 1.662, 23.878], [7.259, 0.094, 18.162], [8.701, 10.454, 19.675], [4.899, 8.727, 20.15], [3.751, 5.157, 23.821], [8.997, 1.653, 23.822], [6.571, 6.909, 15.166], [10.37, 8.593, 14.019], [8.331, 3.689, 16.072], [7.202, 0.128, 12.364], [5.636, 8.698, 13.499], [0.954, 2.006, 16.094], [2.52, 0.644, 15.637], [3.534, 7.917, 13.397], [0.886, 7.68, 15.917], [9.73, 0.668, 11.536], [9.963, 0.185, 18.15], [1.598, 3.593, 14.865], [4.817, 3.418, 18.301], [5.883, 9.605, 11.147], [7.534, 1.673, 20.088], [1.329, 5.116, 16.267], [5.355, 5.968, 13.791], [0.74, 8.731, 18.069], [3.593, 2.381, 15.114], [2.059, 3.433, 18.254]]}, "structure_after_r2SCAN": {"cell_angstrom": [10.5, 10.5, 29.0], "elements": "Si O O Si Si Si Si O O Si Si O Si O O O O O O Si O O Si O O O O Si O Si O Si O O O O O O Si O O O Si O Si O Si Si O Si O Si Si O O Si O O O O O O O Si O Si O O O O O O O O O Hf Hf Hf O O O Hf O Hf O Hf O Hf Hf Hf O O O Hf O O Hf Hf O O Hf Hf O O O Hf O O Hf O O Hf O O O O O Hf Hf O O Hf O O Hf O O Hf Hf O O O O O O O O O O O Hf O O O In Nd Nd O O O In Nd O O O In O In O O O Nd O O", "tags": "00011000001101010111011001100101111101110100111110001101111001001010101012121222221222212211211211212121112211121121212211221222211121121121112211111111111111111111", "positions_angstrom": [[0.76, 0.581, 5.814], [4.452, 4.374, 7.98], [8.65, 3.185, 6.703], [2.028, 7.274, 15.987], [10.249, 4.894, 10.29], [4.683, 7.5, 6.513], [5.706, 1.906, 5.906], [0.191, 9.733, 6.521], [2.17, 0.05, 5.161], [8.631, 1.666, 6.114], [6.305, 6.705, 10.485], [4.702, 7.11, 10.276], [9.533, 9.768, 7.663], [9.907, 4.362, 14.094], [4.379, 6.017, 5.9], [0.911, 3.924, 10.875], [1.183, 1.844, 6.739], [1.689, 0.296, 10.37], [9.139, 4.996, 11.469], [8.643, 1.189, 12.485], [5.341, 3.475, 5.642], [5.685, 10.103, 9.169], [5.983, 5.032, 12.89], [3.704, 10.429, 7.416], [3.813, 7.754, 7.869], [3.962, 10.266, 11.618], [0.238, 6.452, 10.2], [9.352, 4.511, 7.307], [2.787, 3.875, 6.003], [2.348, 3.682, 11.651], [4.206, 8.718, 5.523], [8.871, 4.289, 12.87], [10.11, 10.036, 9.104], [5.383, 3.605, 13.358], [8.422, 2.77, 12.568], [5.549, 1.122, 14.356], [7.197, 1.58, 5.364], [6.986, 7.911, 11.258], [3.224, 4.355, 9.045], [6.232, 5.276, 11.298], [8.646, 0.603, 7.356], [3.537, 4.101, 10.603], [1.56, 3.396, 6.95], [2.054, 3.38, 8.496], [3.397, 7.222, 9.319], [2.372, 4.502, 13.009], [0.993, 7.567, 11.079], [3.089, 0.91, 10.897], [2.334, 8.049, 10.257], [7.62, 7.162, 7.662], [9.89, 1.242, 5.121], [4.726, 0.668, 8.446], [5.159, 2.644, 14.684], [2.628, 2.099, 11.906], [8.622, 8.436, 7.659], [0.183, 10.358, 10.53], [7.06, 6.567, 9.062], [3.885, 1.475, 9.593], [5.013, 7.609, 17.972], [9.582, 4.357, 8.903], [0.354, 4.46, 6.671], [0.047, 8.916, 11.295], [4.675, 0.869, 5.187], [4.265, 4.461, 6.356], [8.94, 0.553, 13.961], [3.661, 10.243, 5.791], [2.614, 5.851, 9.018], [8.454, 5.859, 7.078], [1.333, 7.335, 12.632], [5.608, 1.663, 7.523], [7.536, 5.003, 13.562], [6.298, 7.531, 6.775], [2.212, 7.389, 17.641], [6.452, 2.361, 23.533], [3.374, 7.528, 15.213], [5.014, 2.36, 22.007], [5.982, 2.386, 18.156], [10.27, 5.855, 22.003], [6.127, 11.108, 21.72], [8.897, 5.854, 23.471], [3.601, 7.615, 21.528], [10.264, 2.359, 22.004], [9.922, 7.324, 17.891], [5.012, 9.361, 22.013], [3.599, 11.113, 21.525], [7.6, 11.108, 23.105], [8.859, 4.099, 21.52], [3.494, 7.624, 19.395], [7.602, 7.607, 23.106], [7.603, 4.104, 23.103], [2.074, 0.742, 17.486], [6.886, 6.104, 16.333], [3.641, 9.365, 23.485], [0.797, 5.763, 18.2], [7.229, 4.045, 17.969], [8.853, 7.609, 21.521], [3.347, 11.094, 19.36], [5.908, 9.566, 17.921], [1.2, 9.36, 23.532], [10.027, 5.733, 19.892], [2.35, 7.609, 23.11], [8.645, 4.059, 19.444], [6.136, 4.108, 21.712], [9.997, 2.447, 19.793], [6.202, 3.024, 15.899], [3.311, 4.085, 19.431], [0.886, 4.107, 21.712], [6.458, 5.855, 23.533], [0.772, 2.367, 18.002], [4.661, 0.694, 17.799], [4.742, 5.85, 19.885], [2.352, 4.107, 23.106], [4.734, 2.353, 19.834], [2.318, 9.327, 19.45], [0.879, 7.609, 21.719], [7.538, 9.124, 19.034], [0.877, 11.11, 21.719], [8.762, 7.59, 19.468], [2.348, 11.11, 23.109], [8.893, 9.359, 23.476], [8.197, 8.46, 14.326], [6.934, 10.192, 14.282], [3.643, 2.36, 23.482], [3.608, 4.106, 21.524], [5.933, 5.756, 18.131], [6.128, 7.61, 21.722], [1.206, 5.857, 23.532], [10.264, 9.36, 22.005], [5.019, 5.857, 22.009], [9.911, 9.379, 19.874], [9.849, 4.16, 17.724], [2.015, 10.131, 13.982], [8.849, 11.11, 21.518], [7.483, 6.032, 19.393], [2.184, 2.253, 19.562], [6.453, 9.358, 23.536], [2.234, 5.923, 19.648], [6.236, 9.226, 15.987], [1.2, 2.363, 23.534], [7.167, 0.749, 17.79], [8.576, 11.118, 19.324], [4.808, 9.429, 19.82], [3.646, 5.858, 23.478], [8.893, 2.354, 23.478], [6.432, 7.408, 14.803], [10.33, 8.996, 13.801], [8.193, 4.284, 15.898], [7.268, 0.421, 12.155], [5.66, 9.033, 13.339], [0.877, 2.472, 15.854], [2.399, 1.048, 15.37], [3.444, 8.418, 13.136], [0.861, 8.378, 15.712], [9.841, 0.883, 11.44], [9.875, 0.801, 17.836], [1.502, 4.11, 14.777], [4.679, 4.15, 17.944], [5.959, 9.679, 11.128], [7.445, 2.336, 19.683], [1.296, 5.804, 15.964], [5.239, 6.293, 13.539], [0.664, 9.365, 17.867], [3.58, 2.728, 15.115], [1.918, 4.087, 17.934]]}, "notes_on_the_results": {"known_limit": "Where our DFT code holds a lanthanide's 4f shell in the core, it uses pslibrary's PAW files with an added f projector. That projector was set by agreement with VASP, so a repeat in VASP isn't wholly independent. "}, "run_times": ["melt and quench of 2 cells with the learned potential PET-MAD, 64 runs (164 atoms): 2,757 to 4,960 s each on 4 vCPUs (AMD EPYC, Intel Xeon).", "r²SCAN relaxation in our DFT code, 127 runs (164 atoms): 118 to 1,465 s each on 16 vCPUs (AMD EPYC, Intel Xeon).", "HSE06 single point in our DFT code, 4 runs (164 atoms): 840 to 1,235 s each on 16 vCPUs (Intel Xeon)."]}